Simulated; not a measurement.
{"formula": "TaGe2", "space_group": "P6_222", "property": "vacancy", "of": {"defect": "Ta vacancy", "charge": 0}, "method": {"name": "r²SCAN supercell, relaxed in a fixed cell", "program": "dft", "known_error": "In 25 pure metals the vacancy's energy was 0.3 eV from the measured one on average and up to 1.1 eV off; no alloy or metallic compound was checked, and of magnetic compounds only two oxides, whose O vacancies were 0.3 and 0.9 eV too high."}, "notes": ["It is in a supercell of 72 atoms that repeats every 9.9 Å.", "In the compound the chemical potential of Ta is at most its element's, and wherever it is lower, the vacancy costs less by as much.", "The values leave out spin–orbit coupling."], "values": {"formation_energy_with_its_atom_put_in_its_element_eV": 2.19, "the_same_with_no_atom_moved_eV": 2.61, "element_as": "bcc Ta (space group Im-3m)", "change_of_net_moment_muB": 0.0}, "structure": {"cell": {"a": 4.97, "c": 6.744}, "sites": [["Ta", "3c", 0.5, 0, 0], ["Ge", "6i", 0.1636, 0.3272, 0]], "relaxed_in": "r²SCAN", "starting_structure": "a measured one from the Crystallography Open Database"}, "ground_state": {"method": "r²SCAN", "program": "dft", "energy_above_hull_meV_per_atom": 26, "magnetic_order": "none"}, "notes_on_the_results": {"notes": ["Relaxing moves the nearest atoms: 10 Ge by 0.09 Å inwards on average.", "A learned potential (PET-OMat) gave DFT its first guess, and found no other low minimum by pushing the atoms around this vacancy."]}, "run_times": {"this_property": ["The learned potential PET-OMat, relaxations of a supercell with a vacancy (71 atoms, 1 defect position): 27 s on 16 vCPUs (AMD EPYC).", "r²SCAN relaxation in a fixed cell, 2 runs (18 k-points): 92 s (72 atoms, 4 steps) and 94 s (71 atoms, 5 steps) on 16 vCPUs.", "r²SCAN single point, 4 runs (71 atoms): from 75 s (18 k-points) to 4.9 min (180 k-points) on 16 vCPUs (AMD EPYC), summing to 10 min.", "r²SCAN single point, 2 runs (9 atoms): 12 s (144 k-points) and 32 s (1,440 k-points) on 4 vCPUs (AMD EPYC).", "Together these used 3.7 vCPU-hours.", "Its runs, timed or not, include those on the perfect crystal, but not any shared ones behind its element's energy."]}}